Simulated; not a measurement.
{"formula": "Ba3Ta5O15", "space_group": "P4/mbm", "property": "surface energy and work function", "of": {"face": "(1 0 1)", "termination": "O (out of TaO2), with Ta (out of TaO2) at 0.55 Å, 2 O (out of TaO2) at 0.83 Å, BaO2 at 1.05 Å, TaO (out of TaO2) at 1.35 Å, BaTaO3 at 1.64 Å and TaO2 at 1.92 Å beneath it as cut"}, "method": {"name": "r²SCAN on a slab", "program": "dft"}, "notes": ["The cut isn't flat, but goes round some atoms.", "The slab is bare and stoichiometric. A learned potential (PET-OMat) chose its cut and starting positions, from which r²SCAN relaxed it.", "The values leave out spin–orbit coupling."], "caution": "Some of these results are doubtful; see the notes after them.", "values": {"surface_energy_J_per_m2": null, "work_function_eV": null}, "structure": {"cell": {"a": 12.637, "c": 3.982}, "sites": [["Ba", "2a", 0, 0, 0], ["Ba", "4g", 0.1693, 0.6693, 0], ["Ta", "2c", 0, 0.5, 0.5], ["Ta", "8j", 0.0766, 0.2131, 0.5], ["O", "2d", 0, 0.5, 0], ["O", "4h", 0.2813, 0.7813, 0.5], ["O", "8i", 0.0779, 0.2084, 0], ["O", "8j", 0.0067, 0.6563, 0.5], ["O", "8j", 0.0683, 0.8595, 0.5]], "relaxed_in": "r²SCAN", "starting_structure": "a calculated one from the Materials Project", "slab": {"atoms": 138, "thickness_A": 11.4, "surface_cell": {"a": 12.64, "b": 13.25, "gamma": 90.0}}}, "ground_state": {"method": "r²SCAN", "program": "dft", "energy_above_hull_meV_per_atom": 0, "magnetic_order": "none"}, "notes_on_the_results": {"notes": ["More than 3.5 Å below the face, neighbouring atoms move 0.6 Å against each other as the slab relaxes, so it may no longer be a piece of this crystal. So its figures are unreliable, and none is given as a value.", "The cut breaks 13.1 Ba–O (2.80 to 3.23 Å) and 8.4 Ta–O (1.99 to 2.05 Å) bonds per nm², besides 4.8 Ba–O (3.37 Å) contacts, for the two new faces together.", "The remaining notes are on the crystal's structure and ground state.", "The ground state's Fermi level lies about 0.5 eV above a gap of about 3.0 eV, with 2 electrons between them for every 46 atoms. A functional without exact exchange, or a high symmetry, can spread out a carrier that the real crystal traps."], "on_the_method": {"known_error": "None applies, since it gives no value."}}, "run_times": {"this_property": ["The learned potential PET-OMat, first guess at the structure, which DFT may not use (46 atoms): 12 s on 4 vCPUs (AMD EPYC).", "The learned potential PET-OMat, screening and relaxations of candidate slabs, 4 runs: from 2.3 min (at most 112 atoms, 1 face) to 8.2 min (at most 200 atoms, 5 faces) on 16 vCPUs (AMD EPYC), summing to 17 min.", "r²SCAN relaxation in a fixed cell, 5 runs (cell with vacuum): from 77 s (46 atoms, 30 k-points, 7 steps) to 7.3 min (138 atoms, 9 k-points, 9 steps) on 16 vCPUs (AMD EPYC), summing to 23 min.", "r²SCAN single point, 8 runs: from 69 s (46 atoms, 448 k-points) to 5.6 min (138 atoms, 25 k-points, cell with vacuum) on 16 vCPUs (AMD EPYC), summing to 23 min.", "Together these used 17 vCPU-hours.", "These runs were for 5 cuts of its faces together."]}}